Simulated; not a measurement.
{"formula": "NaLiSnF6", "space_group": "P-31c", "property": "effective masses", "method": {"name": "r²SCAN without spin–orbit coupling or phonons, as the bare bands' conductivity masses, averaged over each edge's carriers at 300 K", "program": "The DFT code and BoltzTraP2 26.3.1", "known_error": "We have no test on bands as narrow as its holes', whose masses depend strongly on the functional, and whose real carriers often hop as small polarons, while in our tests the electrons' masses of 12 semiconductors were 8% off HSE06's."}, "notes": ["A carrier's mass is the harmonic mean over directions.", "The distance to the next band is the least at one k-point, among the states within 0.1 eV of the edge.", "Coordinates of k are in the reciprocal axes of the conventional cell.", "The remaining notes are on the crystal's structure and ground state.", "The gap of a halide in r²SCAN is typically 25 to 35% too narrow, by our tests."], "caution": "Some of these results are doubtful; see the notes after them.", "structure": {"cell": {"a": 5.239, "c": 9.75}, "sites": [["Na", "2b", 0, 0, 0], ["Li", "2c", "1/3", "2/3", 0.25], ["Sn", "2d", "2/3", "1/3", 0.25], ["F", "12i", 0.0078, 0.362, 0.6392]], "relaxed_in": "r²SCAN", "starting_structure": "a calculated one from the Alexandria database"}, "values": {"electron_mass_mₑ": 0.76, "electron_masses_by_direction_mₑ": {"in the ab plane": 0.75, "along c": 0.8}, "electron_density_of_states_mass_mₑ": 0.75, "effective_density_of_conduction_states_at_300_K_per_cm3": 1.6e+19, "conduction_bottom_at": "Γ", "distance_to_the_next_conduction_band_eV": 0.75, "hole_mass_mₑ": 27, "hole_masses_by_direction_mₑ": {"in the ab plane": 34, "along c": 19}, "hole_density_of_states_mass_mₑ": 39, "effective_density_of_valence_states_at_300_K_per_cm3": 6.1e+21, "valence_top_at": "near k = (0.62, −0.29, 0.47)", "distance_to_the_next_valence_band_eV": 0.0}, "ground_state": {"method": "r²SCAN", "program": "dft", "energy_above_hull_meV_per_atom": 17, "magnetic_order": "none"}, "notes_on_the_results": {"notes": ["HSE06 puts the valence top near k = (0.41, 0, 0), so the holes' masses may differ from these."]}, "run_times": {"this_property": ["r²SCAN single point with band energies, 3 runs (18 atoms, 48 k-points): from 8 s (bands at 1 k-point) to 19 s (bands at 27 k-points) on 4 vCPUs (Intel Xeon), summing to 41 s.", "r²SCAN single point with band energies, 3 runs (18 atoms, 48 k-points): from 10 s to 23 s (both of those: bands at 320 k-points) on 16 vCPUs (Intel Xeon), summing to 51 s.", "BoltzTraP2, band interpolation and Boltzmann transport (18 atoms, 16 bands, 220 irreducible k-points): 9 s on 4 vCPUs (Intel Xeon).", "Together these used 17 vCPU-minutes."]}}